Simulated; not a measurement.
{"material": "GaN with Zn on 8.33% of the cation sites and Hf on 8.33% of the cation sites, as a (0001) film at +2% biaxial strain", "wanted": "its permittivity, stiffness and piezoelectric constants", "series": ["GaN with 4 X on cation sites and 4 Hf on cation sites, in a cell of 48 formula units, as a film at +2% strain: the element X changes", "GaN with 4 Zn on cation sites and 4 X on cation sites, in a cell of 48 formula units, as a film at +2% strain: the element X changes", "GaN with 4 Zn on cation sites and 4 Hf on cation sites, in a cell of 48 formula units, as a film: the strain changes", "GaN with n Zn on cation sites and n Hf on cation sites, in a cell of 48 formula units, as a film at +2% strain: the number n changes"], "method": "Plane-wave PAW DFT in our DFT code, at 0 K, in a neutral periodic cell of 48 formula units, Ga40Zn4Hf4N48, with a smooth cutoff centred at 570 eV (510 in HSE06). Structures were searched with the learned potential PET-MAD, and relaxed on the forces of r²SCAN+rVV10. The cations are in one fixed quasi-random arrangement. The film is a bulk cell with no surfaces, whose plane is held at this strain from the same composition's stress-free wurtzite phase (positive is tensile). Its height is free. Values in r²SCAN, PBEsol and LDA are each relaxed again in that functional, on its own lattice. Gaps are between the last filled and the first empty level on four k-points that include Γ, after a search for lower electronic states, and HSE06's are on the r²SCAN+rVV10 structures. Optical permittivities and Born charges are by perturbation theory, on k-points that our DFT code refines. The ions' harmonic response, the stiffness and the Berry phases are by finite differences on a shifted 2×2×2 k-mesh.", "definitions": "Permittivities are relative and at fixed strain, stiffnesses are at fixed field, and piezoelectric constants are the proper ones. All are those of one domain, with no part from moving walls, hopping defects or a change of phase. Axis 3 is c, from a cation to the anion that it bonds along c, and the tensors are averaged about it. d33f = e33/C33 and e31f = e31 − e33·C13/C33 are a clamped film's, kt² = e33²/(e33² + ε₀·ε33·C33), and the sound speed is the longitudinal one at open circuit. Stiffnesses are the slopes of the stress in the strained state, and C13 is that of σ3. The effective polar frequency is that at which one vibration with all the Born charges' strength would give the ions' part of the permittivity. The shifts are means along axis 3, for a field or a strain along it, and linearity is tested only there. Coordinations are Hoppe's effective ones.", "known_errors": ["Mean errors of r²SCAN+rVV10 against measurements at room temperature, with marks that were set beforehand: undoped wurtzites' stiffness, 5% on 15 values (mark 10%); undoped wurtzites' piezoelectric constants, 17% on 6 values (mark 20%); undoped wurtzites' static permittivity, 8% on 5 values (mark 15%); d33 in wurtzite alloys other than AlScN, 57% on 4 values (mark 30%), which misses; their gain in d33, 37% on 6 changes with doping (mark 50%); wurtzites' optical permittivity, 12% on 11 values (mark 10%) and 37% on 5 changes with doping (mark 50%), which misses.", "For GaN alone, the sizes were off by these amounts: static permittivity +0 to +1% (2 values); stiffness −2 to +5% (5 values); optical permittivity +1% (1 value).", "Most alloys' measured values are films' or resonators', and laboratories differ by up to about half, so that error may not all be the method's. Strained films, GaN's piezoelectric constants and hosts other than AlN, GaN and ZnO weren't checked against measurements.", "Against denser k-meshes, in three alloys, the semilocal permittivities, stiffnesses and e33 moved by 0.2% at most, and the shears' e by under 2%.", "In 8 polar cells VASP, along our DFT code's patterns of shifts, differed on average by 12.6% in the ions' part of ε33, 1.2% in e33 and 0.3% in C33.", "In 12 nitride alloys, the standard deviation between two or three quasi-random arrangements was 0 to 8% in e33, 1 to 12% in d33f and 0 to 5% in ε33."], "phases": {"wurtzite": {"static_permittivity_33": {"r²SCAN+rVV10": 13.32, "r²SCAN": 13.45, "PBEsol": 14.31, "LDA": 13.7}, "static_permittivity_11": {"r²SCAN+rVV10": 10.75, "r²SCAN": 10.85, "PBEsol": 11.42, "LDA": 10.97}, "optical_permittivity_33": {"r²SCAN+rVV10": 5.91, "r²SCAN": 5.9, "PBEsol": 6.52, "LDA": 6.31}, "optical_permittivity_11": {"r²SCAN+rVV10": 5.8, "r²SCAN": 5.79, "PBEsol": 6.35, "LDA": 6.16}, "e33_C_per_m2": {"r²SCAN+rVV10": 1.52, "r²SCAN": 1.45, "PBEsol": 1.51, "LDA": 1.58}, "e31_C_per_m2": {"r²SCAN+rVV10": -0.33, "r²SCAN": -0.28, "PBEsol": -0.32, "LDA": -0.36}, "e15_C_per_m2": {"r²SCAN+rVV10": -0.18, "r²SCAN": -0.15, "PBEsol": -0.17, "LDA": -0.2}, "d33f_pm_per_V": {"r²SCAN+rVV10": 5.07, "r²SCAN": 4.87, "PBEsol": 5.36, "LDA": 5.23}, "e31f_C_per_m2": {"r²SCAN+rVV10": -0.83, "r²SCAN": -0.75, "PBEsol": -0.82, "LDA": -0.89}, "thickness_coupling_kt2_percent": {"r²SCAN+rVV10": 6.1, "r²SCAN": 5.6, "PBEsol": 6.0, "LDA": 6.4}, "C33_GPa": {"r²SCAN+rVV10": 299, "r²SCAN": 297, "PBEsol": 282, "LDA": 302}, "C11_GPa": {"r²SCAN+rVV10": 301, "r²SCAN": 298, "PBEsol": 285, "LDA": 304}, "C12_GPa": {"r²SCAN+rVV10": 113, "r²SCAN": 108, "PBEsol": 105, "LDA": 115}, "C13_GPa": {"r²SCAN+rVV10": 99, "r²SCAN": 96, "PBEsol": 94, "LDA": 102}, "C44_GPa": {"r²SCAN+rVV10": 90, "r²SCAN": 91, "PBEsol": 85, "LDA": 89}, "sound_speed_along_c_km_per_s": {"r²SCAN+rVV10": 7.05, "r²SCAN": 7.03, "PBEsol": 6.86, "LDA": 7.01}, "gap_eV": {"r²SCAN+rVV10": 1.85, "r²SCAN": 1.85, "PBEsol": 1.42, "LDA": 1.63, "HSE06": 2.73}, "lattice_constants_A": {"r²SCAN+rVV10": [3.284, 5.124], "r²SCAN": [3.292, 5.138], "PBEsol": [3.288, 5.133], "LDA": [3.257, 5.087]}, "what_explains_them_in_r²SCAN+rVV10": {"c_over_a": 1.56, "mean_u": 0.386, "least_and_most_buckling_of_a_column_A": [0.41, 0.63], "volume_per_cation_site_A3": 23.93, "density_g_per_cm3": 6.413, "by_element": {"Ga": {"coordination": 4.0, "bond_A": 1.966, "bader_charge_e": 1.65, "born_charge_11_33_e": [2.7, 2.81], "shift_against_N_pm_per_MV_per_cm": 0.29, "shift_against_N_pm_per_percent_of_strain": 1.02}, "Zn": {"coordination": 4.0, "bond_A": 2.058, "bader_charge_e": 1.11, "born_charge_11_33_e": [1.98, 2.11], "shift_against_N_pm_per_MV_per_cm": 0.4, "shift_against_N_pm_per_percent_of_strain": 1.11}, "Hf": {"coordination": 4.0, "bond_A": 2.056, "bader_charge_e": 2.35, "born_charge_11_33_e": [3.46, 4.32], "shift_against_N_pm_per_MV_per_cm": 0.57, "shift_against_N_pm_per_percent_of_strain": 2.49}, "N": {"coordination": 4.0, "bond_A": 1.98, "bader_charge_e": -1.67, "born_charge_11_33_e": [-2.7, -2.88]}}, "mean_stress_in_the_plane_GPa": 7.4, "effective_polar_frequency_11_33_per_cm": [509, 444], "ions'_part_of_the_permittivity_33": {"linear": 7.41, "between fields of ±1 MV/cm": 7.42}, "with_the_ions_clamped": {"e33_C_per_m2": -0.81, "C33_GPa": 403}, "ions'_part_of_e33_C_per_m2": {"linear": 2.33, "between strains of ±0.5%": 2.33}}}}, "changes": {"from": "GaN with Zn on 8.33% of the cation sites and Hf on 8.33% of the cation sites, as a (0001) film at 0% biaxial strain", "the wurtzite phase's static permittivity along c": {"r²SCAN+rVV10": 0.91, "r²SCAN": 0.95, "PBEsol": 1.14, "LDA": 1.05, "methods_agree_on_the_sign": "yes"}, "the wurtzite phase's e33, in C/m²": {"r²SCAN+rVV10": 0.33, "r²SCAN": 0.34, "PBEsol": 0.36, "LDA": 0.35, "methods_agree_on_the_sign": "yes"}, "the wurtzite phase's d33 with its plane clamped, in pm/V": {"r²SCAN+rVV10": 1.52, "r²SCAN": 1.53, "PBEsol": 1.73, "LDA": 1.62, "methods_agree_on_the_sign": "yes"}, "the wurtzite phase's thickness coupling kt², in %": {"r²SCAN+rVV10": 2.4, "r²SCAN": 2.4, "PBEsol": 2.5, "LDA": 2.6, "methods_agree_on_the_sign": "yes"}, "the wurtzite phase's C33, in GPa": {"r²SCAN+rVV10": -37, "r²SCAN": -36, "PBEsol": -36, "LDA": -38, "methods_agree_on_the_sign": "yes"}}, "r²SCAN+rVV10_structure_of_the_wurtzite_phase": {"cell_A": [[9.853, 0.0, 0.0], [0.0, 11.377, 0.0], [0.0, 0.0, 10.248]], "fractional_positions": {"Ga": "0.9990 0.9993 0.9987; 0.1666 0.2470 0.9989; 0.0021 0.1621 0.2517; 0.1654 0.4087 0.2506; 0.0001 0.9988 0.5027; 0.1659 0.2441 0.5032; 0.0000 0.1659 0.7503; 0.1658 0.4138 0.7512; 0.0046 0.5022 0.9956; 0.1614 0.7549 0.9946; 0.0015 0.6719 0.2544; 0.1641 0.9239 0.2534; 0.9978 0.5005 0.5059; 0.1630 0.7578 0.5049; 0.0010 0.6684 0.7487; 0.1674 0.9191 0.7500; 0.3338 0.0000 0.9985; 0.5013 0.2482 0.9983; 0.3325 0.1660 0.2519; 0.4994 0.4043 0.2507; 0.5013 0.2426 0.5042; 0.3348 0.1636 0.7504; 0.3338 0.4940 0.9968; 0.4997 0.7560 0.9903; 0.5007 0.9284 0.2544; 0.5008 0.7587 0.5070; 0.4985 0.9193 0.7505; 0.8319 0.2442 0.9951; 0.6656 0.1599 0.2515; 0.6676 0.9985 0.5026; 0.8333 0.2452 0.5047; 0.6647 0.1655 0.7516; 0.8335 0.4164 0.7533; 0.6616 0.4982 0.9902; 0.8378 0.7539 0.9947; 0.8347 0.9234 0.2520; 0.6705 0.4983 0.5089; 0.8361 0.7531 0.5053; 0.6676 0.6683 0.7501; 0.8339 0.9184 0.7520", "Zn": "0.3325 0.0017 0.5025; 0.5000 0.4122 0.7505; 0.3320 0.6691 0.7555; 0.6668 0.9998 0.9988", "Hf": "0.3286 0.6699 0.2279; 0.3337 0.4996 0.4985; 0.8363 0.4128 0.2417; 0.6686 0.6716 0.2451", "N": "0.9996 0.0018 0.1904; 0.1639 0.2475 0.1906; 0.9989 0.1653 0.4422; 0.1573 0.4128 0.4415; 0.9993 0.0019 0.6923; 0.1658 0.2485 0.6932; 0.0001 0.1661 0.9413; 0.1663 0.4145 0.9432; 0.0092 0.5055 0.1902; 0.1549 0.7594 0.1895; 0.9994 0.6653 0.4437; 0.1591 0.9162 0.4399; 0.9996 0.4995 0.6952; 0.1608 0.7543 0.6928; 0.0006 0.6659 0.9405; 0.1656 0.9185 0.9425; 0.3317 0.0017 0.1918; 0.5018 0.2441 0.1915; 0.3326 0.1753 0.4389; 0.5110 0.4125 0.4417; 0.3319 0.9996 0.6984; 0.4998 0.2418 0.6907; 0.3329 0.1673 0.9433; 0.4981 0.4154 0.9493; 0.3330 0.4884 0.2000; 0.5017 0.7627 0.1885; 0.3329 0.6751 0.4338; 0.5066 0.9162 0.4415; 0.3250 0.4982 0.6917; 0.5054 0.7523 0.6943; 0.3309 0.6647 0.9698; 0.4938 0.9159 0.9397; 0.6685 0.9992 0.1972; 0.8343 0.2405 0.1900; 0.6693 0.1653 0.4424; 0.8346 0.4152 0.4417; 0.6687 0.9998 0.6927; 0.8339 0.2511 0.6939; 0.6664 0.1725 0.9397; 0.8350 0.4172 0.9499; 0.6593 0.4970 0.1890; 0.8419 0.7554 0.1897; 0.6682 0.6658 0.4440; 0.8346 0.9158 0.4429; 0.6742 0.5033 0.6955; 0.8342 0.7509 0.6938; 0.6676 0.6675 0.9472; 0.8403 0.9143 0.9400"}}, "run_times": ["one phase's search with PET-MAD, and its r²SCAN+rVV10 relaxations in our DFT code, 2 runs (96 atoms): 149 to 224 s each on 4 vCPUs (AMD EPYC).", "one phase's r²SCAN+rVV10 relaxations in our DFT code as a clamped film, with starts and steps from PET-MAD (96 atoms): 188 s on 4 vCPUs (AMD EPYC).", "r²SCAN+rVV10 relaxations and responses to fields and strains, for 1 phase, in our DFT code (96 atoms): 139 s on one H100.", "the phases relaxed again in r²SCAN, in our DFT code, with steps from PET-MAD (96 atoms): 157 s on 8 vCPUs (Intel Xeon).", "r²SCAN relaxations and responses to fields and strains, for 1 phase, in our DFT code (96 atoms): 14,504 s on 16 vCPUs (Intel Xeon).", "the phases relaxed again in PBEsol, in our DFT code, with steps from PET-MAD (96 atoms): 63 s on 8 vCPUs (AMD EPYC).", "PBEsol relaxations and responses to fields and strains, for 1 phase, in our DFT code (96 atoms): 3,805 s on 16 vCPUs (Intel Xeon).", "the phases relaxed again in LDA, in our DFT code, with steps from PET-MAD (96 atoms): 139 s on 8 vCPUs (Intel Xeon).", "LDA relaxations and responses to fields and strains, for 1 phase, in our DFT code (96 atoms): 3,681 s on 16 vCPUs (Intel Xeon 6975P-C).", "HSE06 single points in our DFT code, with a search for lower electronic states (96 atoms): 13 s on one H100."]}